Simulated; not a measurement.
{"formula": "Ag4Au2Bi3", "space_group": "C2/m", "property": "Bader charges", "method": {"name": "r²SCAN, with Bader's analysis of the density", "program": "our DFT code", "known_error": "In our tests on over 100 crystals, our DFT code's and VASP's mean charges of an element differed by 0.01 e in the median, and by about 0.3 e at most, in perchlorates, where our DFT code's match a calculation with all the electrons."}, "notes": ["Sites are numbered by element in the order of the structure's list, and are given only where an element's atoms differ by 0.05 e or more.", "A Bader charge is not an oxidation state: in a salt it's usually smaller, and in an alloy it also counts how the atoms share the space.", "Our own script averages the atoms' charges, and gives any maximum of the density on a bond between two like atoms of a non-metal or metalloid to those atoms.", "Electrons between the atoms, as in an electride, count as an atom's unless the density has a maximum there.", "The values leave out spin–orbit coupling."], "values": {"mean_charges_e": {"Ag": 0.0, "Au": -0.55, "Bi": 0.36}, "charges_of_unlike_sites_e": {"Bi1": 0.23, "Bi2": 0.43}, "mean_basin_volumes_Å3": {"Ag": 19.3, "Au": 22.6, "Bi": 26.4}}, "structure": {"cell": {"a": 10.657, "b": 4.578, "c": 8.554, "beta": 105.02}, "sites": [["Ag", "4i", 0.0706, 0, 0.6703], ["Ag", "4i", 0.3041, 0, 0.9455], ["Au", "4i", 0.2638, 0, 0.2659], ["Bi", "2a", 0, 0, 0], ["Bi", "4i", 0.3761, 0, 0.6154]], "relaxed_in": "r²SCAN", "starting_structure": "a calculated one from the Alexandria database"}, "ground_state": {"method": "r²SCAN", "program": "our DFT code", "energy_above_hull_meV_per_atom": 137, "magnetic_order": "none"}, "run_times": {"this_property": ["Our DFT code, r²SCAN single point with Bader charges (9 atoms, 480 k-points): 17 s on 16 vCPUs (Intel Xeon)."]}}